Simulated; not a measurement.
{"formula": "CoRuAs6", "space_group": "C2/m", "property": "Mössbauer parameters", "of": {"nucleus": "99Ru"}, "method": {"name": "r²SCAN", "program": "dft", "known_error": "In our tests its isomer shifts missed 11 measured ones by 0.06 mm/s on average, of a range of 1.9."}, "notes": ["The parameters are for atoms at rest. Velocities are for the γ ray of 89.4 keV. The coupling is eQVzz, for the excited level's tabulated quadrupole moment Q of +231 mb (Stone, IAEA, INDC(NDS)-0833, 2021).", "The isomer shift is against Ru metal, from the density at the nucleus by a straight line that is fitted to the measured shifts of 11 sites. Four of those are complex ions, which we calculated in salts of our own choice. We haven't compared this nucleus's calculated couplings with measured ones.", "The remaining notes are on the crystal's structure and ground state.", "r²SCAN puts the magnetic metals Cr, Fe and Co too low in energy beside many of their compounds, so one that has been made can seem unstable, most of all where that element is among its competing phases."], "structure": {"cell": {"a": 11.767, "b": 8.34, "c": 8.364, "beta": 134.6}, "sites": [["Co", "4e", 0.25, 0.25, 0], ["Ru", "4f", 0.25, 0.25, 0.5], ["As", "4i", 0.1476, 0, 0.2939], ["As", "4i", 0.1597, 0, 0.0085], ["As", "8j", 0.0062, 0.3512, 0.8535], ["As", "8j", 0.1485, 0.1533, 0.6546]], "relaxed_in": "r²SCAN", "starting_structure": "a calculated one from the Alexandria database"}, "values": {"sites": {"Ru": {"isomer_shift_mm_per_s": -0.33, "quadrupole_coupling_mm_per_s": 0.55, "Vzz_1e21_V_per_m2": 7.13, "asymmetry": 0.25, "Vzz_axis": "at 53° to its shortest bond (to As)"}}}, "ground_state": {"method": "r²SCAN", "program": "dft", "energy_above_hull_meV_per_atom": 64, "magnetic_order": "none"}, "notes_on_the_results": {"notes": ["By Löwdin's projections, Ru's d orbitals hold 7.49 electrons, and dxy + dx²−y² − (dxz + dyz)/2 − dz² is −0.06, with z along the axis of Vzz. These counts move charge from anions to cations, so they compare only between sites with like neighbours, and to about 0.03 electron. A positive imbalance makes Vzz more positive, but uneven p orbitals, which aren't counted, often outweigh it."]}, "run_times": {"this_property": ["r²SCAN single point with electric field gradients, 2 runs (16 atoms): 9 s (288 k-points) and 62 s (9×9×9 k-mesh) on 16 vCPUs.", "r²SCAN single point (16 atoms, 288 k-points): 40 s on 16 vCPUs (Intel Xeon).", "Together these used 30 vCPU-minutes."]}}